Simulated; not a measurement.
{"formula": "Cr4AlB6", "space_group": "Cmmm", "property": "pair of antisites", "of": {"defect": "Al and Cr on each other's sites", "charge": 0}, "method": {"name": "r²SCAN supercell, relaxed in a fixed cell", "program": "dft", "known_error": "It wasn't checked against measurement; in our tests larger cells changed it by up to 0.52 eV, and may change it by more where the two atoms aren't neighbours or leave their sites."}, "notes": ["Two nearby atoms of unlike elements, from among Al, B and Cr, were exchanged in a ferrimagnetic supercell of 110 atoms that repeats every 9.3 Å, and all atoms were relaxed in the fixed cell.", "An element's sites are numbered in the order in which the structure lists them.", "The remaining notes are on the crystal's structure and ground state.", "r²SCAN can give a metal moments that are too large, or that the real one lacks, and can choose the wrong order."], "values": {"energy_to_exchange_two_nearby_atoms_eV": 1.79}, "structure": {"cell": {"a": 2.949, "b": 21.139, "c": 2.996}, "sites": [["Cr", "4i", 0, 0.0764, 0], ["Cr", "4i", 0, 0.3123, 0], ["Al", "2c", 0.5, 0, 0.5], ["B", "4j", 0, 0.1484, 0.5], ["B", "4j", 0, 0.2298, 0.5], ["B", "4j", 0, 0.3951, 0.5]], "relaxed_in": "r²SCAN", "starting_structure": "a calculated one from the Materials Cloud three-dimensional crystals database, as copied in the data set Massive Atomic Diversity"}, "ground_state": {"method": "r²SCAN", "program": "dft", "energy_above_hull_meV_per_atom": 0, "magnetic_order": "ferrimagnetic"}, "notes_on_the_results": {"notes": ["The cheapest pair that stays exchanged is Al–Cr2 (4.24 Å), whose exchange takes 1.79 eV.", "The mean distance to the atoms that were nearest to each site goes from 2.22 to 2.21 Å with Cr on Al's site (2 B) and from 2.28 to 2.29 Å with Al on Cr2's site (12 B).", "The exchanged atoms' moments: Cr +2.2 μB, against +1.8 on its own site. Each is counted in a sphere whose size follows the atom's shortest bond, so part of a change can come from that. It changes the crystal's net moment by +0.22 μB.", "A learned potential (PET-OMat) gave DFT its first guesses, and found no other low minimum by pushing the atoms around this pair, leaving aside any in which it goes back. Also relaxed: Al–Cr1 (2.65 Å), 0.45 eV higher; Al–B3 (2.22 Å), 3.40 eV higher; B2–Cr2 (3.74 Å), 4.78 eV higher; B1–Cr1 (3.64 Å), 4.96 eV higher; B1–Cr2 (3.78 Å) from its first guess, 4.99 eV higher; B1–Cr2 (3.78 Å) from a pushed guess, 5.25 eV higher. Part of that comparison is only on the relaxation's coarser k-points. B3–Cr1 (2.19 Å), B1–Cr1 (2.14 Å), B2–Cr2 (2.30 Å), B1–Cr2 (2.26 Å), B2–Cr2 (2.28 Å) and B3–Cr2 (2.30 Å) don't count, since on relaxing one of the two atoms goes back to its own site. Further pairs were relaxed only with that potential, which puts Al–B1 (3.47 Å), B2–Cr1 (3.57 Å), Al–B2 (5.08 Å) and 7 more higher, though it can misrank them."]}, "run_times": {"this_property": ["The learned potential PET-OMat, relaxations of a supercell with an antisite pair, 2 runs (110 atoms): 83 s (13 defect positions) and 99 s (9 defect positions) on 16 vCPUs (AMD EPYC).", "r²SCAN relaxation in a fixed cell, 16 runs (110 atoms, 16 k-points, spin-polarised): from 2.2 min (4 steps) to 11 min (24 steps) on 16 vCPUs (AMD EPYC), summing to 1.7 h.", "r²SCAN single point, 17 runs (spin-polarised): from 38 s (11 atoms, 1,680 k-points) to 20 min (110 atoms, 168 k-points) on 16 vCPUs (AMD EPYC), summing to 71 min.", "r²SCAN single point (11 atoms, 160 k-points, spin-polarised): 24 s on 4 vCPUs (AMD EPYC).", "Together these used 48 vCPU-hours.", "Its runs, timed or not, include those on the perfect crystal."]}}